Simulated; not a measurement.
{"formula": "W2AlB2", "space_group": "P4/mbm", "property": "electric field gradients and quadrupole couplings", "method": {"name": "r²SCAN", "program": "dft", "known_error": "In our tests on 74 crystals, 83 quadrupole couplings of various elements lay typically 10% from the measured ones, and within 25% four times in five, though small ones can be far off."}, "notes": ["The gradients are for atoms at rest. Vzz is the tensor's principal value of largest size. A coupling is the size of eQVzz/h, for the isotope's tabulated quadrupole moment Q (Stone, IAEA, INDC(NDS)-0833, 2021).", "Spin–orbit coupling is left out, which can move the gradients at and beside W. In our tests it moved some heavy elements' by next to nothing, and Bi's in Bi₂Se₃ by over half.", "We haven't compared a gradient at W with measurement, so the known error doesn't cover it."], "caution": "Some of these results are doubtful; see the notes after them.", "values": {"sites": {"W": {"Vzz_1e21_V_per_m2": -7.44, "asymmetry": 0.47}, "Al": {"Vzz_1e21_V_per_m2": -1.22, "asymmetry": 0.0, "Vzz_axis": "along c", "isotope": "27Al", "quadrupole_coupling_size_MHz": 4.32, "highest_NQR_line_MHz": 1.3}, "B": {"Vzz_1e21_V_per_m2": -0.58, "asymmetry": 0.42, "isotope": "11B", "quadrupole_coupling_size_MHz": 0.574, "highest_NQR_line_MHz": 0.295}}}, "structure": {"cell": {"a": 5.859, "c": 3.158}, "sites": [["W", "4g", 0.1748, 0.6748, 0], ["Al", "2b", 0, 0, 0.5], ["B", "4h", 0.3865, 0.8865, 0.5]], "relaxed_in": "r²SCAN", "starting_structure": "a calculated one from the Open Quantum Materials Database"}, "ground_state": {"method": "r²SCAN", "program": "dft", "energy_above_hull_meV_per_atom": 4, "magnetic_order": "none"}, "notes_on_the_results": {"notes": ["By Löwdin's projections, Al's p orbital along the axis of Vzz holds 0.80 electrons, and the two across it 0.63 each on average. These counts move charge from anions to cations, so they compare only between sites with like neighbours, and to about 0.03 electron. In our tests an imbalance of under 0.2 electron followed the gradient poorly.", "At W and B, a coarser mesh of k-points may change the gradient by up to a quarter, or by 0.04 × 10²¹ V/m² where it is small."]}, "run_times": {"this_property": ["r²SCAN single point with electric field gradients (10 atoms, 3,744 k-points): 10 s on 16 vCPUs (AMD EPYC).", "r²SCAN single point with electric field gradients (10 atoms, 1,664 k-points): 17 s on 4 vCPUs (AMD EPYC).", "r²SCAN single point (10 atoms, 784 k-points): 16 s on 4 vCPUs (AMD EPYC).", "Together these used 4.9 vCPU-minutes."]}}